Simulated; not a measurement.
{"formula": "BaAgTeCl", "space_group": "P4/nmm", "property": "electric field gradients and quadrupole couplings", "method": {"name": "r²SCAN+rVV10", "program": "dft", "known_error": "In our tests on 74 crystals, 83 quadrupole couplings of various elements lay typically 10% from the measured ones, and within 25% four times in five, though small ones can be far off."}, "notes": ["The gradients are for atoms at rest. Vzz is the tensor's principal value of largest size. A coupling is the size of eQVzz/h, for the isotope's tabulated quadrupole moment Q (Stone, IAEA, INDC(NDS)-0833, 2021).", "Spin–orbit coupling is left out, which can move the gradients at and beside Te. In our tests it moved some heavy elements' by next to nothing, and Bi's in Bi₂Se₃ by over half.", "The remaining notes are on the crystal's structure and ground state.", "r²SCAN+rVV10 puts Cu's and Ag's filled d levels too high, so such a compound's gap is typically 0.6 to 1.1 eV too narrow, and can close.", "With spin–orbit coupling a gap in r²SCAN+rVV10 is usually too narrow, so it needn't be nearer the real one than the gap without."], "structure": {"origin_choice": 2, "cell": {"a": 4.784, "c": 9.999}, "sites": [["Ag", "2a", 0.75, 0.25, 0], ["Ba", "2c", 0.25, 0.25, 0.3074], ["Te", "2c", 0.25, 0.25, 0.8342], ["Cl", "2b", 0.75, 0.25, 0.5]], "relaxed_in": "r²SCAN+rVV10", "starting_structure": "a calculated one, made by putting other elements into a structure from the Materials Project or the Crystallography Open Database and relaxing it with the learned potential PET-OMat"}, "values": {"sites": {"Ag": {"Vzz_1e21_V_per_m2": 0.9, "asymmetry": 0.0}, "Ba": {"Vzz_1e21_V_per_m2": 0.43, "asymmetry": 0.0, "isotope": "137Ba", "quadrupole_coupling_size_MHz": 2.44, "highest_NQR_line_MHz": 1.22}, "Te": {"Vzz_1e21_V_per_m2": -3.56, "asymmetry": 0.0}, "Cl": {"Vzz_1e21_V_per_m2": 3.39, "asymmetry": 0.0, "Vzz_axis": "along c", "isotope": "35Cl", "quadrupole_coupling_size_MHz": 6.71, "highest_NQR_line_MHz": 3.35}}}, "ground_state": {"method": "r²SCAN+rVV10", "program": "dft", "energy_above_hull_meV_per_atom": 2, "magnetic_order": "none"}, "notes_on_the_results": {"notes": ["By Löwdin's projections, Cl's p orbital along the axis of Vzz holds 1.79 electrons, and the two across it 1.83 each on average. These counts move charge from anions to cations, so they compare only between sites with like neighbours, and to about 0.03 electron. In our tests an imbalance of under 0.2 electron followed the gradient poorly."]}, "run_times": {"this_property": ["r²SCAN+rVV10 single point with electric field gradients (8 atoms, 192 k-points): 13 s on 4 vCPUs (Intel Xeon).", "r²SCAN+rVV10 single point (8 atoms, 192 k-points): 13 s on 4 vCPUs (Intel Xeon).", "Together these used 1.7 vCPU-minutes."]}}